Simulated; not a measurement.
{"material": "amorphous Fe₆₇B₃₃", "nominal_atomic_percent": {"B": 33.0, "Fe": 67.0}, "how_its_cells_were_made": "The learned potential PET-OMat-S 1.0 cooled 4 melts of about 100 atoms (starting temperature 2300 to 2600 K) at 63 to 72 K/ps, with its pressure corrected to DFT's, to 45% of their starting temperature, and then to 300 K in a few ps. VASP, in r²SCAN at one k-point, with collinear spin from a ferromagnetic start, then relaxed each glass's atoms and volume at 0 K. So fast a quench leaves more disorder than a real glass has, and the composition may really crystallise or unmix.", "cell": "Number 2 of 4. One cell's values scatter about the glass's.", "atoms_in_the_cell": {"B": 34, "Fe": 69}, "structure": {"method": "A learned potential's quench, relaxed in r²SCAN by VASP.", "cubic_cell_side_angstrom": 9.967, "positions_angstrom": {"B": [[3.78, 8.15, 2.95], [9.48, 6.37, 0.07], [7.65, 3.76, 0.49], [1.18, 3.62, 2.68], [2.34, 1.29, 4.24], [3.25, 5.57, 4.15], [6.88, 1.37, 5.65], [6.38, 5.74, 2.69], [4.77, 2.88, 4.05], [1.21, 3.88, 8.86], [0.08, 1.77, 6.43], [9.52, 2.84, 2.84], [8.22, 2.77, 8.92], [2.32, 2.63, 8.33], [6.64, 9.76, 9.35], [0.21, 5.36, 6.02], [4.99, 3.07, 2.36], [4.02, 6.63, 7.18], [5.18, 3.82, 8.94], [8.08, 5.68, 3.04], [8.48, 2.28, 5.68], [8.96, 8.33, 6.56], [6.98, 4.7, 6.6], [0.75, 7.84, 3.85], [3.99, 0.3, 7.04], [1.8, 8.77, 8.85], [4.42, 6.08, 5.47], [5.53, 1.56, 1.62], [7.12, 6.77, 8.92], [7.34, 9.67, 3.28], [2.61, 0.81, 1.01], [3.19, 3.37, 6.75], [7.45, 7.65, 5.66], [3.16, 6.22, 0.53]], "Fe": [[4.72, 8.5, 8.23], [7.23, 0.35, 1.36], [1.0, 1.4, 2.53], [2.15, 9.32, 2.69], [5.28, 9.35, 2.45], [8.42, 6.22, 7.08], [3.95, 2.59, 0.46], [8.92, 4.16, 4.51], [8.44, 0.6, 8.96], [0.63, 9.87, 7.39], [1.11, 7.59, 0.49], [9.85, 7.95, 8.42], [3.83, 9.74, 4.75], [2.6, 6.93, 8.59], [4.74, 1.83, 5.75], [0.27, 2.06, 8.49], [0.67, 5.72, 8.07], [6.04, 1.36, 3.6], [9.36, 4.55, 1.84], [6.04, 6.67, 6.91], [4.92, 4.48, 6.81], [2.71, 8.66, 6.87], [2.29, 6.8, 2.46], [1.56, 2.72, 0.62], [8.81, 8.87, 4.54], [6.98, 4.72, 8.66], [1.18, 5.32, 4.04], [8.86, 3.8, 7.0], [1.35, 5.2, 0.65], [1.2, 3.65, 6.71], [3.37, 8.48, 0.64], [6.84, 5.73, 4.77], [4.78, 0.36, 0.13], [7.34, 8.47, 7.79], [3.14, 4.48, 2.09], [8.97, 2.03, 0.95], [8.39, 8.31, 0.26], [2.76, 7.56, 4.7], [6.38, 9.38, 5.12], [7.25, 7.73, 2.7], [2.52, 5.55, 6.25], [4.98, 6.14, 9.22], [6.76, 2.69, 7.35], [8.47, 0.38, 6.5], [7.54, 5.91, 0.87], [9.32, 4.38, 9.43], [5.58, 4.45, 0.95], [4.97, 4.74, 3.67], [4.78, 6.67, 1.81], [9.07, 6.61, 4.64], [6.02, 8.06, 0.35], [1.01, 9.78, 4.87], [8.49, 1.36, 3.83], [9.66, 6.92, 2.27], [2.9, 3.44, 4.6], [0.78, 7.44, 6.07], [2.7, 0.61, 8.83], [0.72, 0.09, 0.27], [3.16, 4.55, 8.82], [3.65, 1.51, 2.69], [2.3, 1.44, 6.39], [6.41, 2.17, 9.72], [9.48, 9.37, 2.35], [7.25, 3.51, 2.57], [6.0, 0.46, 7.51], [6.71, 3.31, 5.01], [4.32, 2.22, 8.04], [0.67, 2.51, 4.61], [5.26, 7.38, 4.15]]}}, "density": {"method": "The volume that VASP's r²SCAN gave after the learned potential's quench.", "known_error": "Against 31 measured amorphous metals it was 3% high on average, and its root-mean-square error in a change was 9%.", "g_per_cm3": 7.08}}